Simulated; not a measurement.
{"formula": "Zr2N2Se", "space_group": "P6_3/mmc", "property": "infrared spectrum", "method": {"name": "r²SCAN, from the harmonic vibrations at Γ and the Born charges", "program": "dft", "known_error": "In our tests of r²SCAN on 200 measured infrared and Raman lines of 41 crystals, half of the frequencies were within 1.6% and nine in ten within 7%, soft ones worst, but no intensity was compared with a measurement."}, "notes": ["By symmetry, the optical modes are 2A1g + 2E1g + 3E2g, seen in Raman spectra alone; 2A2u + 2E1u, seen in infrared spectra alone; and 3B1g + 2B2u + 2E2u, seen in neither.", "The lines are at their harmonic, transverse frequencies. Stability away from Γ wasn't calculated. Intensities are areas, averaged over directions and for a mole of the formula as it's written. A relative one has the largest as 100, and is null where symmetry forbids the line. Brackets give the direction of the field that is absorbed. Only the main shares of the kinetic energy are given. A line with no motion named may still stretch bonds."], "caution": "The crystal's structure or ground state is in some doubt; see the notes after the results.", "values": {"infrared_active_lines": 4, "strongest_line_cm-1": 477, "its_intensity_km_per_mol": 5588, "total_intensity_km_per_mol": 8416, "highest_polar_longitudinal_frequency_cm-1": 658, "lines": [{"frequency_cm-1": 72, "symmetry": "E2u", "relative_intensity": null, "raman_active": false, "kinetic_energy": "Zr 88%"}, {"frequency_cm-1": 113, "symmetry": "E2g", "relative_intensity": null, "raman_active": true, "kinetic_energy": "Se 74%, Zr 24%"}, {"frequency_cm-1": 140, "symmetry": "B2u", "relative_intensity": null, "raman_active": false, "kinetic_energy": "Zr 87%"}, {"frequency_cm-1": 156, "symmetry": "E1u (⊥ c)", "relative_intensity": 4, "raman_active": false, "kinetic_energy": "Se 72%, Zr 26%"}, {"frequency_cm-1": 160, "symmetry": "E1g", "relative_intensity": null, "raman_active": true, "kinetic_energy": "Zr 97%"}, {"frequency_cm-1": 168, "symmetry": "B1g", "relative_intensity": null, "raman_active": false, "kinetic_energy": "Se 76%, Zr 23%"}, {"frequency_cm-1": 176, "symmetry": "A2u (∥ c)", "relative_intensity": 11, "raman_active": false, "kinetic_energy": "Se 69%, Zr 31%"}, {"frequency_cm-1": 180, "symmetry": "E2g", "relative_intensity": null, "raman_active": true, "kinetic_energy": "Zr 73%, Se 26%"}, {"frequency_cm-1": 274, "symmetry": "A1g", "relative_intensity": null, "raman_active": true, "kinetic_energy": "Zr 99%"}, {"frequency_cm-1": 287, "symmetry": "B1g", "relative_intensity": null, "raman_active": false, "kinetic_energy": "Zr 75%, Se 24%"}, {"frequency_cm-1": 476, "symmetry": "E2u", "relative_intensity": null, "raman_active": false, "kinetic_energy": "N 88%", "motion": "stretches Zr–N"}, {"frequency_cm-1": 477, "symmetry": "E1u (⊥ c)", "relative_intensity": 100, "raman_active": false, "kinetic_energy": "N 88%", "motion": "stretches Zr–N"}, {"frequency_cm-1": 515, "symmetry": "A2u (∥ c)", "relative_intensity": 35, "raman_active": false, "kinetic_energy": "N 90%", "motion": "stretches Zr–N"}, {"frequency_cm-1": 561, "symmetry": "E1g", "relative_intensity": null, "raman_active": true, "kinetic_energy": "N 97%", "motion": "stretches Zr–N"}, {"frequency_cm-1": 563, "symmetry": "E2g", "relative_intensity": null, "raman_active": true, "kinetic_energy": "N 97%", "motion": "stretches Zr–N"}, {"frequency_cm-1": 570, "symmetry": "B1g", "relative_intensity": null, "raman_active": false, "kinetic_energy": "N 99%", "motion": "stretches Zr–N"}, {"frequency_cm-1": 573, "symmetry": "A1g", "relative_intensity": null, "raman_active": true, "kinetic_energy": "N 99%", "motion": "stretches Zr–N"}, {"frequency_cm-1": 646, "symmetry": "B2u", "relative_intensity": null, "raman_active": false, "kinetic_energy": "N 87%", "motion": "stretches Zr–N"}]}, "structure": {"cell": {"a": 3.653, "c": 13.259}, "sites": [["Zr", "4f", "1/3", "2/3", 0.0982], ["N", "4f", "1/3", "2/3", 0.5658], ["Se", "2b", 0, 0, 0.25]], "relaxed_in": "r²SCAN", "starting_structure": "a calculated one from the Materials Project"}, "ground_state": {"method": "r²SCAN", "program": "dft", "energy_above_hull_meV_per_atom": 0, "magnetic_order": "none"}, "notes_on_the_results": {"notes": ["The Born charges, as means over directions and each element's atoms, are 5.16 for Zr, −3.93 for N and −2.45 for Se.", "The remaining notes are on the crystal's structure and ground state.", "Learned potentials relaxed some other structures of this formula and put them higher, and DFT didn't calculate them, so one may still be lower.", "At its size, the gap in r²SCAN is typically 20 to 40% too narrow, by our tests, and can be under half the real one."]}, "run_times": {"this_property": ["r²SCAN DFPT Γ-point phonons, permittivity and Born charges with their ground state (10 atoms, 128 k-points, 128-point k-mesh for the density and further k-points of its own for the field's response): 19 s on 16 vCPUs (AMD EPYC)."]}}